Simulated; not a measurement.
{"series": "A free film of a compound in the phase polar orthorhombic (Pca2₁) with (001) faces, 6 layers of cations thick, at its crystal's own lattice, with 1 × (NH3 taken up) on each face of the cell", "what_changes": "the compound", "about": "These values are gathered from the members' own records, and the series may have further members that aren't given here. A pair of members is compared in the methods that have both. The methods disagree on it if two put it in opposite orders, each by more than any stated margin, and it's otherwise too close to tell if one is within that margin. Signs are counted likewise. A percentage is null where the mean size is within the margin. Agreement between methods doesn't show that they're right.", "quantities": [{"quantity": "the film's energy over the compound's usual crystal, against free NH3 at 0 K, in meV per cation", "methods_and_checks": ["Single points, in VASP unless another code is named, on r²SCAN+rVV10 structures that the learned potential PET-MAD searched, at 0 K with static nuclei. One-shot HSE06 is HSE06's energy and levels on r²SCAN+rVV10's orbitals, without self-consistency. r²SCAN+rVV10's adsorption energies of water, with no vibrations, against 10 heats measured on oxides' powders: 39% off on average (our mark is 25%), and 10 are too large in size; the changes between them are 59% off (mark 50%), and 26 of 33 go the right way. This missed our marks. r²SCAN+rVV10's adsorption energies of water and ammonia, with no vibrations, against 6 from thermal desorption off single faces of TiO2 and MgO: 24% off on average (our mark is 25%), and 5 are too large in size; the changes between them are 40% off (mark 50%), and 6 of 6 go the right way. This met our marks. r²SCAN+rVV10's surface energies with water, against 7 measured on powders: 62% off on average (our mark is 25%), and 0 are too large in size; the changes between them are 92% off (mark 50%), and 13 of 17 go the right way. This missed our marks. A search with twice the effort, from another seed, found a lower form, by over 0.02 J/m², in 3 of 34 films with an ending or moved ions that keep their phase. The largest gain was 0.09 J/m², or 8% of their mean surface energy. The records give the forms so found, but a film with no such start may have missed as much."], "members": [{"member": "HfO2", "note": "It has left its phase, as it was cut, and its middle fits the monoclinic (P2₁/c) crystal.", "r²SCAN+rVV10": 312.8, "r²SCAN": 274.5, "PBEsol": 246.9, "LDA": 244.3, "one-shot HSE06": 260.5, "HSE06": 258.7}, {"member": "ZrO2", "note": "It has left its phase, as it was cut, and its middle fits the monoclinic (P2₁/c) crystal.", "r²SCAN+rVV10": 292.5, "r²SCAN": 256.5, "PBEsol": 234.5, "LDA": 235.7, "one-shot HSE06": 247.8, "HSE06": 247.1}, {"member": "Hf0.5Zr0.5O2", "note": "It has left its phase, as it was cut, and its middle fits the monoclinic (P2₁/c) crystal.", "r²SCAN+rVV10": 300.1, "r²SCAN": 262.8, "PBEsol": 238.0, "LDA": 236.6, "one-shot HSE06": 251.4, "HSE06": 250.0}], "agreement": {"margin": 3.0, "all methods": {"on_each_member's_sign": {"agree": 3, "disagree": 0}, "on_each_pair's_order": {"agree": 2, "disagree": 0, "too_close_to_tell": 1}}, "r²SCAN against r²SCAN+rVV10": {"on_each_member's_sign": {"agree": 3, "disagree": 0}, "on_each_pair's_order": {"agree": 3, "disagree": 0}, "mean_difference": -37.2, "mean_absolute_difference_as_percent_of_the_mean_size": 12.3, "mean_absolute_difference_in_changes_between_members_as_percent_of_their_mean_size": 11.3}, "PBEsol against r²SCAN+rVV10": {"on_each_member's_sign": {"agree": 3, "disagree": 0}, "on_each_pair's_order": {"agree": 3, "disagree": 0}, "mean_difference": -62.0, "mean_absolute_difference_as_percent_of_the_mean_size": 20.5, "mean_absolute_difference_in_changes_between_members_as_percent_of_their_mean_size": 38.9}, "LDA against r²SCAN+rVV10": {"on_each_member's_sign": {"agree": 3, "disagree": 0}, "on_each_pair's_order": {"agree": 2, "disagree": 0, "too_close_to_tell": 1}, "mean_difference": -62.9, "mean_absolute_difference_as_percent_of_the_mean_size": 20.9, "mean_absolute_difference_in_changes_between_members_as_percent_of_their_mean_size": 57.6}, "one-shot HSE06 against r²SCAN+rVV10": {"on_each_member's_sign": {"agree": 3, "disagree": 0}, "on_each_pair's_order": {"agree": 3, "disagree": 0}, "mean_difference": -48.6, "mean_absolute_difference_as_percent_of_the_mean_size": 16.1, "mean_absolute_difference_in_changes_between_members_as_percent_of_their_mean_size": 37.4}, "HSE06 against r²SCAN+rVV10": {"on_each_member's_sign": {"agree": 3, "disagree": 0}, "on_each_pair's_order": {"agree": 2, "disagree": 0, "too_close_to_tell": 1}, "mean_difference": -49.9, "mean_absolute_difference_as_percent_of_the_mean_size": 16.5, "mean_absolute_difference_in_changes_between_members_as_percent_of_their_mean_size": 42.9}}}, {"quantity": "the film's gap, in eV", "methods_and_checks": ["Single points, in VASP unless another code is named, on r²SCAN+rVV10 structures that the learned potential PET-MAD searched, at 0 K with static nuclei. One-shot HSE06 is HSE06's energy and levels on r²SCAN+rVV10's orbitals, without self-consistency. The crystals' ionisation energies in HSE06, one-shot or self-consistent, against 9 from photoemission on oxides and GaN: 7% off on average (our mark is 10%), and 3 are too large in size; the changes between them are 71% off (mark 50%), and 24 of 27 go the right way. This missed our marks. A search with twice the effort, from another seed, found a lower form, by over 0.02 J/m², in 3 of 34 films with an ending or moved ions that keep their phase. The largest gain was 0.09 J/m², or 8% of their mean surface energy. The records give the forms so found, but a film with no such start may have missed as much. With hydrogen on the faces, the levels depend on which of several nearly tied arrangements is lowest. In 33 of our first 94 watered films with several forms, those within 0.1 eV of each other differed by over 0.5 eV in the vacuum's step, and by up to 1.9 eV, or 30% of an ionisation energy. One-shot gaps are wider than self-consistent ones by 10% in TiO2, 32% in CeO2, and within 5% of them in our other compounds that had both."], "members": [{"member": "HfO2", "note": "It has left its phase, as it was cut, and its middle fits the monoclinic (P2₁/c) crystal.", "r²SCAN+rVV10": 4.41, "one-shot HSE06": 5.34, "HSE06": 5.11}, {"member": "ZrO2", "note": "It has left its phase, as it was cut, and its middle fits the monoclinic (P2₁/c) crystal.", "r²SCAN+rVV10": 4.04, "one-shot HSE06": 5.22, "HSE06": 5.12}, {"member": "Hf0.5Zr0.5O2", "note": "It has left its phase, as it was cut, and its middle fits the monoclinic (P2₁/c) crystal.", "r²SCAN+rVV10": 4.16, "one-shot HSE06": 5.36, "HSE06": 5.11}], "agreement": {"margin": 0.05, "all methods": {"on_each_member's_sign": {"agree": 3, "disagree": 0}, "on_each_pair's_order": {"agree": 0, "disagree": 0, "too_close_to_tell": 3}}, "one-shot HSE06 against r²SCAN+rVV10": {"on_each_member's_sign": {"agree": 3, "disagree": 0}, "on_each_pair's_order": {"agree": 2, "disagree": 0, "too_close_to_tell": 1}, "mean_difference": 1.1, "mean_absolute_difference_as_percent_of_the_mean_size": 26.2, "mean_absolute_difference_in_changes_between_members_as_percent_of_their_mean_size": 73.0}, "HSE06 against r²SCAN+rVV10": {"on_each_member's_sign": {"agree": 3, "disagree": 0}, "on_each_pair's_order": {"agree": 0, "disagree": 0, "too_close_to_tell": 3}, "mean_difference": 0.91, "mean_absolute_difference_as_percent_of_the_mean_size": 21.6, "mean_absolute_difference_in_changes_between_members_as_percent_of_their_mean_size": 102.7}}}, {"quantity": "the vacuum's level beside the polarisation's negative face, over that beside its positive one, in eV", "methods_and_checks": ["Single points, in VASP unless another code is named, on r²SCAN+rVV10 structures that the learned potential PET-MAD searched, at 0 K with static nuclei. One-shot HSE06 is HSE06's energy and levels on r²SCAN+rVV10's orbitals, without self-consistency. It hasn't been checked against measurements. A search with twice the effort, from another seed, found a lower form, by over 0.02 J/m², in 3 of 34 films with an ending or moved ions that keep their phase. The largest gain was 0.09 J/m², or 8% of their mean surface energy. The records give the forms so found, but a film with no such start may have missed as much. With hydrogen on the faces, the levels depend on which of several nearly tied arrangements is lowest. In 33 of our first 94 watered films with several forms, those within 0.1 eV of each other differed by over 0.5 eV in the vacuum's step, and by up to 1.9 eV, or 30% of an ionisation energy."], "members": [{"member": "HfO2", "note": "It has left its phase, as it was cut, and its middle fits the monoclinic (P2₁/c) crystal.", "r²SCAN+rVV10": 0.97, "r²SCAN": 0.98, "PBEsol": 0.93, "LDA": 0.92}, {"member": "ZrO2", "note": "It has left its phase, as it was cut, and its middle fits the monoclinic (P2₁/c) crystal.", "r²SCAN+rVV10": 1.02, "r²SCAN": 1.02, "PBEsol": 0.98, "LDA": 0.96}, {"member": "Hf0.5Zr0.5O2", "note": "It has left its phase, as it was cut, and its middle fits the monoclinic (P2₁/c) crystal.", "r²SCAN+rVV10": 1.04, "r²SCAN": 1.04, "PBEsol": 1.0, "LDA": 0.98}], "agreement": {"margin": 0.05, "all methods": {"on_each_member's_sign": {"agree": 3, "disagree": 0}, "on_each_pair's_order": {"agree": 1, "disagree": 0, "too_close_to_tell": 2}}, "r²SCAN against r²SCAN+rVV10": {"on_each_member's_sign": {"agree": 3, "disagree": 0}, "on_each_pair's_order": {"agree": 1, "disagree": 0, "too_close_to_tell": 2}, "mean_difference": 0.00333, "mean_absolute_difference_as_percent_of_the_mean_size": 0.3, "mean_absolute_difference_in_changes_between_members_as_percent_of_their_mean_size": null}, "PBEsol against r²SCAN+rVV10": {"on_each_member's_sign": {"agree": 3, "disagree": 0}, "on_each_pair's_order": {"agree": 1, "disagree": 0, "too_close_to_tell": 2}, "mean_difference": -0.04, "mean_absolute_difference_as_percent_of_the_mean_size": 4.0, "mean_absolute_difference_in_changes_between_members_as_percent_of_their_mean_size": null}, "LDA against r²SCAN+rVV10": {"on_each_member's_sign": {"agree": 3, "disagree": 0}, "on_each_pair's_order": {"agree": 1, "disagree": 0, "too_close_to_tell": 2}, "mean_difference": -0.0567, "mean_absolute_difference_as_percent_of_the_mean_size": 5.6, "mean_absolute_difference_in_changes_between_members_as_percent_of_their_mean_size": null}}}]}